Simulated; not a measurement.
{"formula": "ZrCo8Zn3", "space_group": "P3m1", "property": "plasma frequency and Fermi velocity", "method": {"name": "r²SCAN", "program": "The DFT code and BoltzTraP2 26.3.1", "known_error": "In our tests on 28 metals, its plasma frequencies missed the measured ones by 13% in the median and were mostly too high, most of all in the magnets Fe and FeSn, at 1.7 and 2.6 times the measured."}, "notes": ["BoltzTraP2 interpolated the bands from 1106 irreducible k-points. The sums over the Fermi surface are at 300 K, without spin–orbit coupling. The plasma frequency is Drude's, unscreened. All electrons are taken to have one mean free path λ, which isn't calculated. Correlations that make electrons heavier are left out.", "These are the figures of the magnetic order that is given, and can change much with that order.", "The remaining notes are on the crystal's structure and ground state.", "r²SCAN puts the magnetic metals Cr, Fe and Co too low in energy beside many of their compounds, so one that has been made can seem unstable, most of all where that element is among its competing phases.", "r²SCAN can give a metal moments that are too large, or that the real one lacks, and can choose the wrong order."], "structure": {"cell": {"a": 4.747, "c": 7.734}, "sites": [["Zr", "1a", 0, 0, 0], ["Co", "1b", "1/3", "2/3", 0.0659], ["Co", "1b", "1/3", "2/3", 0.5702], ["Co", "3d", 0.1642, 0.8358, 0.3198], ["Co", "3d", 0.5046, 0.4954, 0.8104], ["Zn", "1a", 0, 0, 0.6189], ["Zn", "1c", "2/3", "1/3", 0.1417], ["Zn", "1c", "2/3", "1/3", 0.506]], "relaxed_in": "r²SCAN", "starting_structure": "a calculated one from the Alexandria database"}, "values": {"plasma_frequency_eV": 3.8, "rms_fermi_velocity_1e5_m_per_s": 2.92, "resistivity_times_mean_free_path_1e-16_ohm_m2": 12.1, "lowest_plasma_frequency_eV": 3.78, "highest_plasma_frequency_eV": 3.86, "resistivity_times_mean_free_path_along_best_axis_1e-16_ohm_m2": 11.3, "resistivity_times_mean_free_path_along_worst_axis_1e-16_ohm_m2": 14.2, "spin_polarisation_of_current_percent": 34}, "ground_state": {"method": "r²SCAN", "program": "dft", "energy_above_hull_meV_per_atom": 87, "magnetic_order": "ferromagnetic"}, "notes_on_the_results": {"notes": ["The plasma frequency is 3.78 eV in the ab plane and 3.86 along c, with a root mean square of 3.80.", "The resistivity times λ is 11.3 × 10⁻¹⁶ Ω m² in the ab plane and 14.2 along c, with a harmonic mean of 12.1.", "The mean plasma frequency is 3.11 eV for the majority spin and 2.19 eV for the minority spin, which add in squares. In these sums the two spins have 0.15 and 0.67 states per eV and atom, with root-mean-square velocities of 5.64 and 1.86 × 10⁵ m/s. With one relaxation time, the current's spin polarisation is 34%, in favour of the majority spin."]}, "run_times": {"this_property": ["r²SCAN single point with band energies, 10 runs (12 atoms, 864 k-points, spin-polarised): from 50 s (bands at 368 k-points) to 3.0 min (bands at 320 k-points) on 16 vCPUs, summing to 16 min.", "BoltzTraP2, band interpolation and Boltzmann transport, 4 runs (12 atoms, 22 bands): from 11 s (69 irreducible k-points) to 19 s (1,106 irreducible k-points) on 4 vCPUs, summing to 57 s.", "Together these used 4.2 vCPU-hours."]}}